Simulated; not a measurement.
{"formula": "KBeInF4", "space_group": "P2_1/m", "property": "band gap", "method": {"name": "HSE06, without phonons or spin–orbit coupling, but for the values that name the coupling", "program": "dft", "known_error": "In our tests on 31 oxides and halides of Zn, Cd, Ga, In, Ge, Sn or Sb, HSE06's gap was nearly always narrower than the measured one, by 0.55 eV on average."}, "notes": ["Coordinates of k are in the reciprocal axes of the conventional cell."], "caution": "The crystal's structure or ground state is in some doubt; see the notes after the results.", "values": {"band_gap_eV": 1.75, "gap_type": "direct", "valence_top_at": "zone-boundary point k = (0, 0, 0.5)", "conduction_bottom_at": "zone-boundary point k = (0, 0, 0.5)", "least_direct_gap_eV": 1.75, "band_gap_with_spin_orbit_eV": 1.73}, "structure": {"cell": {"a": 4.698, "b": 5.53, "c": 8.247, "beta": 97.66}, "sites": [["K", "2e", 0.1567, 0.25, 0.1084], ["Be", "2e", 0.4628, 0.25, 0.78], ["In", "2e", 0.8364, 0.25, 0.5058], ["F", "2e", 0.1368, 0.25, 0.7855], ["F", "2e", 0.6289, 0.25, 0.952], ["F", "4f", 0.4458, 0.5304, 0.3244]], "relaxed_in": "r²SCAN+rVV10", "starting_structure": "a calculated one from the Alexandria database"}, "ground_state": {"method": "r²SCAN+rVV10", "program": "dft", "energy_above_hull_meV_per_atom": 49, "band_gap_eV": 1.45, "magnetic_order": "none"}, "notes_on_the_results": {"notes": ["The conduction bands are as low at Γ, to within 0.01 eV.", "The gap with spin–orbit coupling is HSE06's, less the 0.02 eV that the coupling takes from the gap in r²SCAN on this structure.", "The remaining notes are on the crystal's structure and ground state.", "The crystal's relaxation moved far from the starting structure.", "The crystal's strongest bonds, judged by their lengths, formed layers before its relaxation, and now form a three-dimensional network."]}, "run_times": {"this_property": ["HSE06 single point (14 atoms, 72 k-points): 18 s on 16 vCPUs (Intel Xeon).", "r²SCAN single point (14 atoms, 40 k-points): 10 s on 4 vCPUs (Intel Xeon).", "r²SCAN single point (14 atoms, 200 k-points): 13 s on 16 vCPUs (Intel Xeon).", "r²SCAN single point with band energies (14 atoms, 40 k-points, bands at 99 k-points): 11 s on 16 vCPUs (Intel Xeon).", "r²SCAN single point with band energies (14 atoms, 40 k-points, bands at 20 k-points): 11 s on 4 vCPUs (Intel Xeon).", "r²SCAN+SOC single point with band energies (14 atoms, 40 k-points, with a search for the band edges over many further k-points): 11 s on 16 vCPUs (Intel Xeon).", "Together these used 16 vCPU-minutes.", "Of these, the runs added for a study of the band edges with spin–orbit coupling (methods run: r²SCAN, r²SCAN+SOC) used 11 vCPU-minutes.", "A calculation may also rest on runs that weren't added for it."]}}